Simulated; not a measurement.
{"formula": "C7H9CuMo3N5O10", "space_group": "P2_1/m", "property": "effective masses", "method": {"name": "r²SCAN+rVV10 without spin–orbit coupling or phonons, as the bare bands' conductivity masses, averaged over each edge's carriers at 300 K", "program": "The DFT code and BoltzTraP2 26.3.1"}, "notes": ["The layers lie in the ab plane.", "A carrier's mass is the harmonic mean over directions.", "The distance to the next band is the least at one k-point, among the states within 0.1 eV of the edge.", "The moments are held in their order, which a real crystal may have lost at 300 K. Another order, even of nearly the same energy, can halve or double a heavy mass.", "Values are capped at 50 mₑ. A heavier mass is only rough, and the interpolation's noise can make it far too light.", "Coordinates of k are in the reciprocal axes of the conventional cell.", "The remaining notes are on the crystal's structure and ground state.", "r²SCAN binds monovalent Cu in oxides too weakly against divalent Cu and the metal, by about 0.1 eV for each Cu atom in our test against measurement. So it makes Cu₂O unstable against CuO and Cu, though the real one is stable.", "Without a U, the gap in r²SCAN+rVV10 of a compound with moments on an open d shell can be several times too narrow.", "r²SCAN+rVV10 can choose the wrong magnetic order, or give one to a crystal that really has none."], "caution": "Some of these results are doubtful; see the notes after them.", "structure": {"cell": {"a": 8.745, "b": 7.525, "c": 11.353, "beta": 90.74}, "sites": [["Cu", "2a", 0, 0, 0], ["Mo", "2e", 0.3284, 0.25, 0.8787], ["Mo", "4f", 0.3758, 0.0021, 0.1239], ["C", "2e", 0.0234, 0.25, 0.5038], ["C", "2e", 0.1846, 0.25, 0.4652], ["C", "2e", 0.5986, 0.25, 0.481], ["C", "2e", 0.7653, 0.25, 0.505], ["C", "2e", 0.8911, 0.25, 0.4318], ["C", "4f", 0.0913, 0.606, 0.7637], ["O", "2e", 0.1357, 0.25, 0.9191], ["O", "2e", 0.3279, 0.25, 0.7292], ["O", "2e", 0.3826, 0.25, 0.0827], ["O", "2e", 0.5799, 0.25, 0.8899], ["O", "4f", 0.1795, 0.5346, 0.0983], ["O", "4f", 0.3918, 0.0213, 0.2719], ["O", "4f", 0.3922, 0.0125, 0.9166], ["N", "2e", 0.8278, 0.25, 0.6138], ["N", "2e", 0.8934, 0.25, 0.3071], ["N", "2e", 0.9829, 0.25, 0.6164], ["N", "4f", 0.0701, 0.6595, 0.8721], ["H", "2e", 0.261, 0.25, 0.5415], ["H", "2e", 0.5357, 0.25, 0.5633], ["H", "2e", 0.77, 0.25, 0.6901], ["H", "4f", 0.0905, 0.0301, 0.7323], ["H", "4f", 0.2097, 0.1335, 0.4112], ["H", "4f", 0.4354, 0.6333, 0.5704]], "relaxed_in": "r²SCAN+rVV10", "starting_structure": "a measured one from the Crystallography Open Database"}, "values": {"electron_mass_mₑ": 13, "electron_masses_by_direction_mₑ": {"along b": 8.2, "along a": 8.5, "along c": "over 50"}, "electron_mass_within_layers_mₑ": 8.4, "electron_density_of_states_mass_mₑ": 7.5, "effective_density_of_conduction_states_at_300_K_per_cm3": 5.2e+20, "conduction_bottom_at": "zone-boundary point k = (0.5, 0.5, −0.5)", "distance_to_the_next_conduction_band_of_its_spin_eV": 0.7, "hole_mass_mₑ": 5.6, "hole_masses_by_direction_mₑ": {"along b": 2.0, "along a": 21, "along c": "over 50"}, "hole_mass_within_layers_mₑ": 3.7, "hole_density_of_states_mass_mₑ": 6.3, "effective_density_of_valence_states_at_300_K_per_cm3": 3.9e+20, "valence_top_at": "zone-boundary point k = (0, 0, 0.5)", "distance_to_the_next_valence_band_of_its_spin_eV": 0.04}, "ground_state": {"method": "r²SCAN+rVV10", "program": "dft", "energy_above_hull_meV_per_atom": 190, "magnetic_order": "antiferromagnetic"}, "notes_on_the_results": {"notes": ["Electrons, whose edge lies at the zone-boundary point k = (0.5, 0.5, −0.5): 8.25 mₑ along b, 8.49 along a and 3800 along c, with a harmonic mean of 12.5. Within the layers the mass runs from 8.25 mₑ along b to 8.49 along a, with a harmonic mean of 8.37. Their density-of-states mass, with all bands and valleys, is 7.51 mₑ. At the edge's own wavevector, the next band of its spin lies 0.76 eV higher. Among the states within 0.1 eV of the edge, that vertical distance falls to about 0.70 eV.", "Holes, whose edge lies at the zone-boundary point k = (0, 0, 0.5): 2.04 mₑ along b, 21.4 along a and over 550 along c, with a harmonic mean of 5.56. Within the layers the mass runs from 2.04 mₑ along b to 21.4 along a, with a harmonic mean of 3.72. Their density-of-states mass, with all bands and valleys, is 6.26 mₑ. At the edge's own wavevector, the next band of its spin lies 0.16 eV lower. Among the states within 0.1 eV of the edge, that vertical distance falls to about 0.04 eV.", "The gap of these bands, 1.41 eV, is well under HSE06's, 2.72, but HSE06 can overstate the gaps of such compounds, so either may be the nearer."], "on_the_method": {"known_error": "We have no test on magnets or on bands as narrow as its electrons' and holes', whose masses depend strongly on the functional, and whose real carriers often hop as small polarons."}}, "run_times": {"this_property": ["r²SCAN+rVV10 single point with band energies, 7 runs (70 atoms, 60 k-points, spin-polarised): from 1.7 min (bands at 37 k-points) to 4.4 min (bands at 160 k-points) on 16 vCPUs (AMD EPYC), summing to 24 min.", "BoltzTraP2, band interpolation and Boltzmann transport (70 atoms, 12 bands, 286 irreducible k-points): 4 s on 4 vCPUs (Intel Xeon).", "Together these used 6.3 vCPU-hours."]}}